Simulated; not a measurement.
{"fragment": "SiCl2OCH(CH2N(CH3)2)(CH3)", "formula": "SiC5H12NOCl2", "face": "NiSi₂(111)", "about": "Part of a network of reactions for the thermal atomic layer deposition of NiSi2 on itself. The slab was cut from the crystal at rev-vdW-DF2's lattice (a = 5.437 Å), and is 10.9 Å thick, with its lowest 50% of atoms held and Si outermost. In rev-vdW-DF2 it had the lowest surface energy of 18 endings of 9 low-index faces that aren't polar, each in its smallest cell, at chemical potentials midway between those of the film's equilibria with its two neighbouring solids. In rev-vdW-DF2's tests of this slab with Cl, CO and an adatom, a finer k-mesh than the energies' moved an energy of adsorption by up to 0.02 eV (2.5%), a wider cell (where the site was the same) by 0.009 eV (1.1%), and more held layers by 0.01 eV (1.2%), where the percentages are of those energies' mean size.", "method": "Plane-wave PAW DFT. rev-vdW-DF2 made the structures and vibrations, from starts that learned potentials proposed, and r²SCAN+rVV10, optB88-vdW and RPBE are single points on those structures. optB88-vdW is close kin to rev-vdW-DF2, so their agreement shows little, and RPBE has no dispersion, so it binds large fragments too weakly. A star marks what is adsorbed. Each fragment is alone in its cell on a clean face, where a film that grows is crowded and rough. Energies are electronic, with no zero-point energy unless they say so. The slab is Ni48Si96, with its lowest 72 atoms held, in a cell of 1.54 nm² by 30 Å, with a dipole correction. Its k-mesh is 2×2 shifted for structures and 2×2 shifted for energies, which are extrapolated from a Gaussian smearing of 0.2 eV. Each energy had a search for lower electronic states. rev-vdW-DF2's also tested for a magnet, and the other methods have spin only where it found one. Free molecules and solids were relaxed in rev-vdW-DF2 too, in cells and meshes of their own, and each method has one cutoff for them and the slab. Atoms count as bonded within 1.22 times the sum of their covalent radii plus 0.1 Å, and hollows of different stacking aren't told apart. Wavenumbers are with the slab held still, so by the reduced mass the stretch of a bond to one of its atoms is too low, by up to about half where that atom is much the lighter.", "search": "The learned potential PET-MAD relaxed 112 starts, which were made by docking it at random sites. It then tried 96 changes to the lowest. Another learned potential relaxed 144 more starts. DFT relaxed 3 of the proposed structures.", "known_errors": ["Against 9 binding energies of H, O and small molecules on Ru, Rh and Ir, derived from measurements, the mean absolute error was 0.33 eV (29% of the mean size) in rev-vdW-DF2, 0.49 (43%) in r²SCAN+rVV10, 0.33 (29%) in optB88-vdW and 0.29 (25%) in RPBE. In rev-vdW-DF2, all of them were too strong. RPBE's error is mostly that of NH₃ and two alkanes, which it binds too weakly or not at all. In rev-vdW-DF2, 7 differences between them of over 0.2 eV (0.61 on average) were 25% off, and 100% had the right sign. So rev-vdW-DF2 missed our pass mark (0.2 eV and 25%, with differences under 50% off and 85% right in sign). Trends between faces are barely tested. No measured case had a halogen, a precursor or a large ligand, or was on Mo or a compound.", "A random 75 early fragments were searched again, about three times as hard and from another seed. In rev-vdW-DF2 that found a state over 0.1 eV lower (3% of a mean formation energy) in 6 of them, by at most 0.8 eV. The larger ones among them had had about 50 to 65 starts on PET-MAD, where later ones have 112."], "first_starts_that_became_something_else_on_PET-MAD": {"SiClOCH(CH2N(CH3)2)(CH3)* + Cl*": 13, "cyclo[CH(CH3)CH2N(CH3)2SiClO]* + Cl*": 3, "cyclo[CH(CH3)CH2N(CH3)2SiCl2O]*": 1, "dmap* + SiCl2*": 1}, "formation_energy_eV": {"reaction": "5 CH4(g) + NH3(g) + H2O(g) + SiH4(g) + 2 HCl(g) → SiCl2OCH(CH2N(CH3)2)(CH3)* + 9.5 H2(g)", "rev-vdW-DF2": 0.42, "r²SCAN+rVV10": 0.7, "optB88-vdW": 0.15, "RPBE": 3.77, "range": "3.62 eV, 287% of their mean size (0.55 eV without RPBE)", "signs": "agree"}, "in_rev-vdW-DF2": {"bonded": "N to 1 Si; Si to 1 Si", "bonds_to_the_slab_Å": {"N10–Si(s)": [2.17], "Si20–Si(s)": [2.36]}, "own_bonds_Å": {"C1–C5": 1.52, "C5–C7": 1.52, "C7–N10": 1.5, "N10–C11": 1.49, "N10–C15": 1.49, "C5–O19": 1.44, "O19–Si20": 1.66, "Si20–Cl21": 2.07, "Si20–Cl22": 2.08}, "bader_charge_e": -0.24, "bader_charges_e": {"C1": 0.01, "C5": 0.48, "C7": 0.29, "N10": -1.06, "C11": 0.27, "C15": 0.28, "O19": -1.34, "Si20": 2.03, "Cl21": -0.74, "Cl22": -0.75}, "work_function_eV": {"clean": 4.74, "with_it": 4.16}, "largest_move_of_a_slab_atom_Å": 0.14, "wavenumbers_cm-1": "30 57 64 76 94 99 105 127 133 166 188 206 215 236 238 263 281 307 340 355 426 445 482 504 523 540 729 804 876 908 947 973 999 1040 1071 1086 1132 1144 1173 1213 1266 1287 1342 1356 1372 1386 1398 1418 1420 1427 1435 1438 1443 1449 2865 2914 2928 2938 2945 2986 3003 3005 3015 3026 3049 3095", "poses_and_their_eV_above_it_on_the_structures_mesh": [["N to 1 Si; Si to 1 Si", 0.0], ["N to 1 Si; Si to 1 Si", 0.14]], "structure_Å": "C1 0.00 0.00 3.40; H2 -0.21 -1.05 3.17; H3 0.09 0.10 4.50; H4 -0.85 0.60 3.06; C5 1.29 0.44 2.73; H6 1.19 0.30 1.63; C7 1.53 1.92 3.00; H8 0.62 2.46 2.70; H9 1.68 2.06 4.09; N10 2.67 2.60 2.30; C11 2.54 4.04 2.63; H12 1.61 4.44 2.21; H13 3.40 4.58 2.22; H14 2.53 4.16 3.73; C15 4.00 2.13 2.77; H16 4.07 2.26 3.87; H17 4.77 2.73 2.28; H18 4.14 1.08 2.52; O19 2.39 -0.35 3.20; Si20 2.87 -1.69 2.37; Cl21 4.83 -1.93 3.01; Cl22 1.82 -3.35 3.07; Si(s) 2.64 2.41 0.14; Si(s) 2.66 -1.46 0.03"}, "run_times": ["a search for a fragment's poses with the learned potential PET-MAD (166 atoms): 2,170 s on 16 vCPUs (Intel Xeon).", "relaxations with a learned potential, and not DFT (166 atoms): 31 s on one shared H100.", "rev-vdW-DF2 relaxation of a slab, 4 runs (144 to 166 atoms): 56 to 618 s each on 16 vCPUs (AMD EPYC, Intel Xeon).", "rev-vdW-DF2 single point on a slab, with a search for lower electronic states, 3 runs (144 to 166 atoms): 43 to 505 s each on 16 vCPUs (AMD EPYC).", "r²SCAN+rVV10 single point on a slab, with a search for lower electronic states, 2 runs (144 to 166 atoms): 229 to 269 s each on 16 vCPUs (AMD EPYC).", "optB88-vdW single point on a slab, with a search for lower electronic states, 2 runs (144 to 166 atoms): 49 to 245 s each on 16 vCPUs (AMD EPYC, Intel Xeon).", "RPBE single point on a slab, with a search for lower electronic states, 2 runs (144 to 166 atoms): 35 to 70 s each on 16 vCPUs (AMD EPYC, Intel Xeon).", "rev-vdW-DF2 force constants of an adsorbate by finite differences in the DFT code, 4 runs (166 atoms): 1,406 to 3,477 s each on 16 vCPUs (AMD EPYC, Intel Xeon)."]}